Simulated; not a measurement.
{"formula": "NiRhZnGe", "space_group": "I-4m2", "property": "Bader charges", "method": {"name": "r²SCAN, with Bader's analysis of the density", "program": "our DFT code", "known_error": "In our tests on over 100 crystals, our DFT code's and VASP's mean charges of an element differed by 0.01 e in the median, and by about 0.3 e at most, in perchlorates, where our DFT code's match a calculation with all the electrons."}, "notes": ["A Bader charge is not an oxidation state: in a salt it's usually smaller, and in an alloy it also counts how the atoms share the space.", "Our own script averages the atoms' charges, and gives any maximum of the density on a bond between two like atoms of a non-metal or metalloid to those atoms.", "Electrons between the atoms, as in an electride, count as an atom's unless the density has a maximum there."], "structure": {"cell": {"a": 3.882, "c": 6.784}, "sites": [["Ni", "2a", 0, 0, 0], ["Rh", "2b", 0, 0, 0.5], ["Zn", "2c", 0, 0.5, 0.25], ["Ge", "2d", 0, 0.5, 0.75]], "relaxed_in": "r²SCAN", "starting_structure": "a calculated one from the Alexandria database"}, "values": {"mean_charges_e": {"Ni": -0.05, "Rh": -0.62, "Zn": 0.47, "Ge": 0.2}, "mean_basin_volumes_Å3": {"Ni": 11.4, "Rh": 15.9, "Zn": 10.4, "Ge": 13.3}}, "ground_state": {"method": "r²SCAN", "program": "our DFT code", "energy_above_hull_meV_per_atom": 93, "magnetic_order": "none"}, "run_times": {"this_property": ["Our DFT code, r²SCAN single point with Bader charges (4 atoms, 4,500 k-points): 24 s on 4 vCPUs (AMD EPYC)."]}}